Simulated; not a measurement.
{"material": "amorphous La₀.₉Tm₀.₁O₁.₅ on 4H-SiC", "family": "amorphous insulators on GaN and silicon carbide", "design": {"channel": "4H-SiC", "host": "La", "guest": "Tm", "share": 0.1, "nitrogen": 0}, "what": "one periodic stack of partly crystallised La₀.₉Tm₀.₁O₁.₅ and 4H-SiC(0001), with two interfaces", "formula": "La31Tm3C120H24O63Si120", "method": "Quenched from the melt with the learned potential PET-MAD, and partly relaxed in r²SCAN (our DFT code) with the channel's inner planes held. The barriers use this stack's line-up, HSE06 edges for the channel, and dielectric-dependent PBE0 edges for the vibrating glass. The channel is two mirrored halves, whose backs are capped with hydrogen and face each other across a gap.", "check_against_measurements": {"summary": "Barriers for holes were compared with 18 photoemission values from three groups, mostly of simple oxides on GaN. A change of insulator within one group's values was 0.63 eV off, against 1.03 eV for predicting no change, but among the metal oxides alone it was hardly better than predicting no change. Barriers for electrons failed the same check (1.6 eV off, no better than no change), and oxynitrides, the interface's own dipole and the other properties are unchecked.", "properties": {"barrier for holes": {"bar": "missed, with an error in a change of 0.63 eV, where 0.5 was allowed and predicting no change gives 1.03", "least_change_taken_as_resolved": "0.65 eV"}}, "failed": {"barrier for electrons": "an error in a change of 1.63 eV, against a bar of 0.50 and 1.60 for predicting no change"}}, "known_limit": "Against 12 measured cases on GaN and SiC, ten of this method's conduction edges were within about 0.8 eV, as often high as low. MgO's was about 3 eV too low, and that of an oxide of Al and Ti 1.5 eV too high. So a change in the barrier for electrons between insulators was no better than predicting none. Where our DFT code holds a lanthanide's 4f shell in the core, it uses pslibrary's PAW files with an added f projector. That projector was set by agreement with VASP, so a repeat in VASP isn't wholly independent.", "caveats": ["The learned potential treated Tm as Lu. DFT has Tm with its 4f shell in the core, so the edges leave out any 4f levels.", "By our own rule, a cell is partly crystallised if its cations' strongest Bragg peak is over half a perfect crystal's. Glassy ones have 0.15 to 0.4 of it, and some lie between.", "The hybrid's gaps of these glasses can miss those of real films by about 2 eV either way. Silica's is 9.9 eV against a measured 8.9 (Afanas'ev and Stesmans, 2000), and MgO's barriers on GaN are 2.3 eV for holes and 0.1 for electrons, against a measured 1.2 and 2.8 (Supardan and colleagues, 2019)."], "caution": "Some of these results are doubtful; see the notes after them.", "quench_ps": 13.8, "partly_crystallised": true, "strongest_bragg_peak_of_the_cations": 0.581, "barriers_ev": {"electrons": 0.317, "holes": 1.631}, "r2scan_gap_at_one_k_point_ev": 1.76, "largest_force_left_ev_angstrom": 0.282, "structure_from_learned_potential": {"lattice_angstrom": [[9.228, 5.328, 0.0], [-9.228, 5.328, 0.0], [0.0, 0.0, 46.097]], "sites_fractional": [["Si", 0.001, 0.4988, 0.5945], ["Si", 0.1636, 0.8321, 0.5958], ["Si", 0.9948, 0.9957, 0.5941], ["Si", 0.1624, 0.3276, 0.5958], ["Si", 0.3331, 0.6731, 0.5949], ["Si", 0.3312, 0.1659, 0.5955], ["Si", 0.4974, 0.5022, 0.5976], ["Si", 0.6627, 0.8398, 0.5937], ["Si", 0.5013, 0.0036, 0.595], ["Si", 0.6705, 0.3364, 0.5953], ["Si", 0.8316, 0.6657, 0.5943], ["Si", 0.8335, 0.1659, 0.5886], ["C", 0.1648, 0.6673, 0.581], ["C", 0.3317, 0.9995, 0.5816], ["C", 0.1641, 0.1642, 0.5812], ["C", 0.3301, 0.5001, 0.5826], ["C", 0.4973, 0.8365, 0.58], ["C", 0.5006, 0.3354, 0.5825], ["C", 0.6639, 0.6686, 0.582], ["C", 0.8324, 0.999, 0.579], ["C", 0.666, 0.1686, 0.5802], ["C", 0.8345, 0.5003, 0.5807], ["C", 0.9987, 0.8317, 0.5807], ["C", 0.0017, 0.3339, 0.58], ["Si", 0.1663, 0.6671, 0.5402], ["Si", 0.3327, 0.9996, 0.5405], ["Si", 0.1665, 0.1664, 0.5402], ["Si", 0.3329, 0.4999, 0.5409], ["Si", 0.499, 0.8337, 0.5397], ["Si", 0.5001, 0.3341, 0.5409], ["Si", 0.6656, 0.6665, 0.5405], ["Si", 0.8333, 0.9996, 0.5388], ["Si", 0.6662, 0.167, 0.5393], ["Si", 0.8335, 0.5001, 0.54], ["Si", 0.0001, 0.8329, 0.54], ["Si", 0.0008, 0.3337, 0.5393], ["C", 0.1667, 0.5, 0.5263], ["C", 0.3333, 0.8333, 0.5263], ["C", 0.1667, 1.0, 0.5263], ["C", 0.3333, 0.3333, 0.5263], ["C", 0.5, 0.6667, 0.5263], ["C", 0.5, 0.1667, 0.5263], ["C", 0.6667, 0.5, 0.5263], ["C", 0.8333, 0.8333, 0.5263], ["C", 0.6667, 1.0, 0.5263], ["C", 0.8333, 0.3333, 0.5263], ["C", 0.0, 0.6667, 0.5263], ["C", 0.0, 0.1667, 0.5263], ["Si", 0.1667, 0.5, 0.4853], ["Si", 0.3333, 0.8333, 0.4853], ["Si", 0.1667, 1.0, 0.4853], ["Si", 0.3333, 0.3333, 0.4853], ["Si", 0.5, 0.6667, 0.4853], ["Si", 0.5, 0.1667, 0.4853], ["Si", 0.6667, 0.5, 0.4853], ["Si", 0.8333, 0.8333, 0.4853], ["Si", 0.6667, 1.0, 0.4853], ["Si", 0.8333, 0.3333, 0.4853], ["Si", 0.0, 0.6667, 0.4853], ["Si", 0.0, 0.1667, 0.4853], ["C", 0.1667, 0.6667, 0.4716], ["C", 0.3333, 0.0, 0.4716], ["C", 0.1667, 0.1667, 0.4716], ["C", 0.3333, 0.5, 0.4716], ["C", 0.5, 0.8333, 0.4716], ["C", 0.5, 0.3333, 0.4716], ["C", 0.6667, 0.6667, 0.4716], ["C", 0.8333, 0.0, 0.4716], ["C", 0.6667, 0.1667, 0.4716], ["C", 0.8333, 0.5, 0.4716], ["C", 0.0, 0.8333, 0.4716], ["C", 0.0, 0.3333, 0.4716], ["Si", 0.1667, 0.6667, 0.4306], ["Si", 0.3333, 0.0, 0.4306], ["Si", 0.1667, 0.1667, 0.4306], ["Si", 0.3333, 0.5, 0.4306], ["Si", 0.5, 0.8333, 0.4306], ["Si", 0.5, 0.3333, 0.4306], ["Si", 0.6667, 0.6667, 0.4306], ["Si", 0.8333, 0.0, 0.4306], ["Si", 0.6667, 0.1667, 0.4306], ["Si", 0.8333, 0.5, 0.4306], ["Si", 0.0, 0.8333, 0.4306], ["Si", 0.0, 0.3333, 0.4306], ["C", 1.0, 0.5, 0.4171], ["C", 0.1667, 0.8333, 0.4171], ["C", 0.0, 0.0, 0.4171], ["C", 0.1667, 0.3333, 0.4171], ["C", 0.3333, 0.6667, 0.4171], ["C", 0.3333, 0.1667, 0.4171], ["C", 0.5, 0.5, 0.4171], ["C", 0.6667, 0.8333, 0.4171], ["C", 0.5, 1.0, 0.4171], ["C", 0.6667, 0.3333, 0.4171], ["C", 0.8333, 0.6667, 0.4171], ["C", 0.8333, 0.1667, 0.4171], ["Si", 1.0, 0.5, 0.376], ["Si", 0.1667, 0.8333, 0.376], ["Si", 0.0, 0.0, 0.376], ["Si", 0.1667, 0.3333, 0.376], ["Si", 0.3333, 0.6667, 0.376], ["Si", 0.3333, 0.1667, 0.376], ["Si", 0.5, 0.5, 0.376], ["Si", 0.6667, 0.8333, 0.376], ["Si", 0.5, 1.0, 0.376], ["Si", 0.6667, 0.3333, 0.376], ["Si", 0.8333, 0.6667, 0.376], ["Si", 0.8333, 0.1667, 0.376], ["C", 0.1667, 0.6667, 0.3623], ["C", 0.3333, 0.0, 0.3623], ["C", 0.1667, 0.1667, 0.3623], ["C", 0.3333, 0.5, 0.3623], ["C", 0.5, 0.8333, 0.3623], ["C", 0.5, 0.3333, 0.3623], ["C", 0.6667, 0.6667, 0.3623], ["C", 0.8333, 0.0, 0.3623], ["C", 0.6667, 0.1667, 0.3623], ["C", 0.8333, 0.5, 0.3623], ["C", 0.0, 0.8333, 0.3623], ["C", 0.0, 0.3333, 0.3623], ["H", 0.1667, 0.6667, 0.3391], ["H", 0.3333, 0.0, 0.3391], ["H", 0.1667, 0.1667, 0.3391], ["H", 0.3333, 0.5, 0.3391], ["H", 0.5, 0.8333, 0.3391], ["H", 0.5, 0.3333, 0.3391], ["H", 0.6667, 0.6667, 0.3391], ["H", 0.8333, 0.0, 0.3391], ["H", 0.6667, 0.1667, 0.3391], ["H", 0.8333, 0.5, 0.3391], ["H", 0.0, 0.8333, 0.3391], ["H", 0.0, 0.3333, 0.3391], ["Si", 0.0059, 0.5015, 0.9988], ["Si", 0.164, 0.8336, 0.9993], ["Si", 0.0015, 0.0006, 0.005], ["Si", 0.168, 0.3293, 0.9994], ["Si", 0.3362, 0.6701, 0.9989], ["Si", 0.3336, 0.1643, 0.9998], ["Si", 0.5006, 0.4936, 0.9992], ["Si", 0.6685, 0.8376, 0.9981], ["Si", 0.5046, 0.0035, 0.9992], ["Si", 0.6712, 0.3351, 0.998], ["Si", 0.8321, 0.6711, 0.9994], ["Si", 0.8421, 0.1737, 0.0006], ["C", 0.1691, 0.6692, 0.013], ["C", 0.3341, 0.9984, 0.0131], ["C", 0.1702, 0.1672, 0.0149], ["C", 0.3348, 0.4999, 0.0123], ["C", 0.5026, 0.8359, 0.0131], ["C", 0.5023, 0.3302, 0.0134], ["C", 0.6643, 0.6676, 0.0128], ["C", 0.8334, 0.0016, 0.0138], ["C", 0.6714, 0.1696, 0.0131], ["C", 0.8368, 0.5031, 0.0121], ["C", 0.9997, 0.8322, 0.0148], ["C", 0.0061, 0.3372, 0.0143], ["Si", 0.1672, 0.6671, 0.0541], ["Si", 0.3336, 0.9995, 0.0542], ["Si", 0.1674, 0.1669, 0.0553], ["Si", 0.3336, 0.5002, 0.0539], ["Si", 0.5004, 0.8336, 0.0541], ["Si", 0.5007, 0.3328, 0.0543], ["Si", 0.6658, 0.6667, 0.054], ["Si", 0.8329, 0.9999, 0.0549], ["Si", 0.6673, 0.1674, 0.0542], ["Si", 0.8337, 0.5003, 0.0537], ["Si", 0.0, 0.8329, 0.0553], ["Si", 0.0013, 0.3345, 0.0547], ["C", 0.1667, 0.5, 0.0682], ["C", 0.3333, 0.8333, 0.0682], ["C", 0.1667, 1.0, 0.0682], ["C", 0.3333, 0.3333, 0.0682], ["C", 0.5, 0.6667, 0.0682], ["C", 0.5, 0.1667, 0.0682], ["C", 0.6667, 0.5, 0.0682], ["C", 0.8333, 0.8333, 0.0682], ["C", 0.6667, 1.0, 0.0682], ["C", 0.8333, 0.3333, 0.0682], ["C", 0.0, 0.6667, 0.0682], ["C", 0.0, 0.1667, 0.0682], ["Si", 0.1667, 0.5, 0.1092], ["Si", 0.3333, 0.8333, 0.1092], ["Si", 0.1667, 1.0, 0.1092], ["Si", 0.3333, 0.3333, 0.1092], ["Si", 0.5, 0.6667, 0.1092], ["Si", 0.5, 0.1667, 0.1092], ["Si", 0.6667, 0.5, 0.1092], ["Si", 0.8333, 0.8333, 0.1092], ["Si", 0.6667, 1.0, 0.1092], ["Si", 0.8333, 0.3333, 0.1092], ["Si", 0.0, 0.6667, 0.1092], ["Si", 0.0, 0.1667, 0.1092], ["C", 0.1667, 0.6667, 0.1229], ["C", 0.3333, 0.0, 0.1229], ["C", 0.1667, 0.1667, 0.1229], ["C", 0.3333, 0.5, 0.1229], ["C", 0.5, 0.8333, 0.1229], ["C", 0.5, 0.3333, 0.1229], ["C", 0.6667, 0.6667, 0.1229], ["C", 0.8333, 0.0, 0.1229], ["C", 0.6667, 0.1667, 0.1229], ["C", 0.8333, 0.5, 0.1229], ["C", 0.0, 0.8333, 0.1229], ["C", 0.0, 0.3333, 0.1229], ["Si", 0.1667, 0.6667, 0.1639], ["Si", 0.3333, 0.0, 0.1639], ["Si", 0.1667, 0.1667, 0.1639], ["Si", 0.3333, 0.5, 0.1639], ["Si", 0.5, 0.8333, 0.1639], ["Si", 0.5, 0.3333, 0.1639], ["Si", 0.6667, 0.6667, 0.1639], ["Si", 0.8333, 0.0, 0.1639], ["Si", 0.6667, 0.1667, 0.1639], ["Si", 0.8333, 0.5, 0.1639], ["Si", 0.0, 0.8333, 0.1639], ["Si", 0.0, 0.3333, 0.1639], ["C", 1.0, 0.5, 0.1774], ["C", 0.1667, 0.8333, 0.1774], ["C", 0.0, 0.0, 0.1774], ["C", 0.1667, 0.3333, 0.1774], ["C", 0.3333, 0.6667, 0.1774], ["C", 0.3333, 0.1667, 0.1774], ["C", 0.5, 0.5, 0.1774], ["C", 0.6667, 0.8333, 0.1774], ["C", 0.5, 1.0, 0.1774], ["C", 0.6667, 0.3333, 0.1774], ["C", 0.8333, 0.6667, 0.1774], ["C", 0.8333, 0.1667, 0.1774], ["Si", 1.0, 0.5, 0.2185], ["Si", 0.1667, 0.8333, 0.2185], ["Si", 0.0, 0.0, 0.2185], ["Si", 0.1667, 0.3333, 0.2185], ["Si", 0.3333, 0.6667, 0.2185], ["Si", 0.3333, 0.1667, 0.2185], ["Si", 0.5, 0.5, 0.2185], ["Si", 0.6667, 0.8333, 0.2185], ["Si", 0.5, 1.0, 0.2185], ["Si", 0.6667, 0.3333, 0.2185], ["Si", 0.8333, 0.6667, 0.2185], ["Si", 0.8333, 0.1667, 0.2185], ["C", 0.1667, 0.6667, 0.2322], ["C", 0.3333, 0.0, 0.2322], ["C", 0.1667, 0.1667, 0.2322], ["C", 0.3333, 0.5, 0.2322], ["C", 0.5, 0.8333, 0.2322], ["C", 0.5, 0.3333, 0.2322], ["C", 0.6667, 0.6667, 0.2322], ["C", 0.8333, 0.0, 0.2322], ["C", 0.6667, 0.1667, 0.2322], ["C", 0.8333, 0.5, 0.2322], ["C", 0.0, 0.8333, 0.2322], ["C", 0.0, 0.3333, 0.2322], ["H", 0.1667, 0.6667, 0.2554], ["H", 0.3333, 0.0, 0.2554], ["H", 0.1667, 0.1667, 0.2554], ["H", 0.3333, 0.5, 0.2554], ["H", 0.5, 0.8333, 0.2554], ["H", 0.5, 0.3333, 0.2554], ["H", 0.6667, 0.6667, 0.2554], ["H", 0.8333, 0.0, 0.2554], ["H", 0.6667, 0.1667, 0.2554], ["H", 0.8333, 0.5, 0.2554], ["H", 0.0, 0.8333, 0.2554], ["H", 0.0, 0.3333, 0.2554], ["O", 0.3534, 0.5224, 0.8242], ["O", 0.9826, 0.8302, 0.6822], ["La", 0.8954, 0.6293, 0.7932], ["La", 0.126, 0.0806, 0.6673], ["O", 0.9518, 0.6117, 0.7375], ["O", 0.3071, 0.8378, 0.8492], ["La", 0.5017, 0.6443, 0.9343], ["O", 0.1272, 0.4264, 0.7514], ["O", 0.6642, 0.8712, 0.6279], ["O", 0.6725, 0.8533, 0.9626], ["O", 0.054, 0.3956, 0.8555], ["O", 0.7416, 0.7018, 0.7669], ["O", 0.6866, 0.3353, 0.6306], ["O", 0.6744, 0.3359, 0.9625], ["La", 0.2626, 0.6023, 0.8709], ["La", 0.325, 0.8668, 0.9308], ["La", 0.4936, 0.2704, 0.9284], ["O", 0.6451, 0.1733, 0.6901], ["O", 0.6518, 0.5532, 0.8248], ["O", 0.3571, 0.3965, 0.6926], ["O", 0.5402, 0.101, 0.9036], ["La", 0.7574, 0.7941, 0.6608], ["La", 0.3241, 0.9016, 0.7998], ["O", 0.8889, 0.075, 0.6811], ["La", 0.5121, 0.3134, 0.6648], ["O", 0.8648, 0.1853, 0.9657], ["La", 0.0425, 0.0243, 0.8028], ["O", 0.0038, 0.4848, 0.6296], ["O", 0.6783, 0.7838, 0.7087], ["La", 0.5351, 0.5501, 0.7275], ["La", 0.9524, 0.6094, 0.6647], ["O", 0.5118, 0.012, 0.9637], ["O", 0.0188, 0.5006, 0.9635], ["La", 0.0662, 0.0207, 0.939], ["O", 0.4478, 0.6865, 0.7526], ["La", 0.7589, 0.7142, 0.8659], ["O", 0.397, 0.945, 0.7497], ["O", 0.9725, 0.9802, 0.6287], ["La", 0.9037, 0.591, 0.9304], ["O", 0.2533, 0.0423, 0.9116], ["La", 0.2011, 0.6606, 0.7389], ["O", 0.3191, 0.1539, 0.9647], ["La", 0.9948, 0.2264, 0.7239], ["La", 0.5568, 0.6985, 0.7979], ["O", 0.8738, 0.3501, 0.9104], ["O", 0.555, 0.91, 0.808], ["La", 0.7619, 0.3683, 0.7244], ["O", 0.1264, 0.6864, 0.8988], ["O", 0.3437, 0.6818, 0.9633], ["La", 0.321, 0.1201, 0.7402], ["O", 0.3361, 0.755, 0.6918], ["O", 0.2699, 0.2119, 0.7874], ["La", 0.5751, 0.9364, 0.722], ["La", 0.1448, 0.903, 0.871], ["O", 0.8672, 0.4128, 0.8087], ["O", 0.4824, 0.7974, 0.8997], ["O", 0.1477, 0.1242, 0.8471], ["O", 0.4994, 0.4752, 0.9641], ["O", 0.4934, 0.1481, 0.8194], ["O", 0.1608, 0.8274, 0.6317], ["La", 0.1164, 0.4261, 0.8026], ["O", 0.8306, 0.6594, 0.6295], ["O", 0.1462, 0.8341, 0.9639], ["Tm", 0.3461, 0.9059, 0.6594], ["O", 0.1552, 0.6584, 0.7898], ["O", 0.8359, 0.6942, 0.9647], ["O", 0.1452, 0.3116, 0.6312], ["O", 0.9637, 0.7921, 0.8332], ["O", 0.7652, 0.1464, 0.7466], ["O", 0.9434, 0.8207, 0.902], ["O", 0.5152, 0.0214, 0.6301], ["O", 0.3374, 0.6942, 0.63], ["La", 0.7206, 0.1648, 0.7984], ["O", 0.5478, 0.3383, 0.742], ["La", 0.2659, 0.509, 0.6621], ["O", 0.2758, 0.4838, 0.9101], ["La", 0.7215, 0.0849, 0.9289], ["O", 0.69, 0.4967, 0.8962], ["O", 0.491, 0.5032, 0.6331], ["O", 0.16, 0.3015, 0.9647], ["La", 0.4126, 0.3123, 0.8261], ["La", 0.9262, 0.822, 0.7307], ["O", 0.3251, 0.1627, 0.6307], ["Tm", 0.9592, 0.1558, 0.8619], ["O", 0.9434, 0.1701, 0.8068], ["La", 0.8129, 0.205, 0.6545], ["O", 0.0957, 0.0792, 0.7235], ["O", 0.7664, 0.1815, 0.8524], ["O", 0.7169, 0.5139, 0.6903], ["O", 0.3283, 0.0648, 0.6867], ["La", 0.5585, 0.9687, 0.8613], ["O", 0.9782, 0.3981, 0.6895], ["La", 0.8352, 0.4037, 0.8651], ["Tm", 0.068, 0.3691, 0.9324], ["O", 0.9776, 0.1499, 0.9094], ["O", 0.7701, 0.9298, 0.8586], ["O", 0.1054, 0.8956, 0.7704]]}, "structure_after_r2scan": {"lattice_angstrom": [[9.228, 5.328, 0.0], [-9.228, 5.328, 0.0], [0.0, 0.0, 46.097]], "sites_fractional": [["Si", 0.0048, 0.5025, 0.5949], ["Si", 0.1653, 0.8343, 0.5963], ["Si", 0.9952, 0.9942, 0.5935], ["Si", 0.1619, 0.3249, 0.5956], ["Si", 0.3347, 0.6744, 0.5949], ["Si", 0.3288, 0.1648, 0.5949], ["Si", 0.4983, 0.5034, 0.5974], ["Si", 0.6633, 0.843, 0.594], ["Si", 0.4963, 0.0009, 0.5942], ["Si", 0.6719, 0.3374, 0.5963], ["Si", 0.8326, 0.6657, 0.5945], ["Si", 0.8348, 0.168, 0.5842], ["C", 0.167, 0.6693, 0.581], ["C", 0.3312, 0.0007, 0.5809], ["C", 0.1632, 0.1632, 0.5806], ["C", 0.33, 0.4997, 0.5829], ["C", 0.4981, 0.8369, 0.5797], ["C", 0.5015, 0.3358, 0.583], ["C", 0.6653, 0.671, 0.5825], ["C", 0.833, 0.0009, 0.5789], ["C", 0.6666, 0.1683, 0.5809], ["C", 0.8353, 0.5002, 0.5812], ["C", 0.9989, 0.831, 0.5806], ["C", 0.0018, 0.3349, 0.5802], ["Si", 0.1666, 0.6679, 0.5403], ["Si", 0.3319, 0.999, 0.5403], ["Si", 0.1665, 0.1659, 0.54], ["Si", 0.3329, 0.4997, 0.541], ["Si", 0.4986, 0.833, 0.5396], ["Si", 0.5005, 0.3344, 0.5411], ["Si", 0.6655, 0.6669, 0.5408], ["Si", 0.8334, 0.9992, 0.5382], ["Si", 0.6657, 0.1669, 0.539], ["Si", 0.8338, 0.5005, 0.5403], ["Si", 0.0008, 0.8326, 0.5401], ["Si", 0.0015, 0.3345, 0.5388], ["C", 0.1667, 0.5, 0.5263], ["C", 0.3333, 0.8333, 0.5263], ["C", 0.1667, 1.0, 0.5263], ["C", 0.3333, 0.3333, 0.5263], ["C", 0.5, 0.6667, 0.5263], ["C", 0.5, 0.1667, 0.5263], ["C", 0.6667, 0.5, 0.5263], ["C", 0.8333, 0.8333, 0.5263], ["C", 0.6667, 1.0, 0.5263], ["C", 0.8333, 0.3333, 0.5263], ["C", 0.0, 0.6667, 0.5263], ["C", 0.0, 0.1667, 0.5263], ["Si", 0.1667, 0.5, 0.4853], ["Si", 0.3333, 0.8333, 0.4853], ["Si", 0.1667, 1.0, 0.4853], ["Si", 0.3333, 0.3333, 0.4853], ["Si", 0.5, 0.6667, 0.4853], ["Si", 0.5, 0.1667, 0.4853], ["Si", 0.6667, 0.5, 0.4853], ["Si", 0.8333, 0.8333, 0.4853], ["Si", 0.6667, 1.0, 0.4853], ["Si", 0.8333, 0.3333, 0.4853], ["Si", 0.0, 0.6667, 0.4853], ["Si", 0.0, 0.1667, 0.4853], ["C", 0.1667, 0.6667, 0.4716], ["C", 0.3333, 0.0, 0.4716], ["C", 0.1667, 0.1667, 0.4716], ["C", 0.3333, 0.5, 0.4716], ["C", 0.5, 0.8333, 0.4716], ["C", 0.5, 0.3333, 0.4716], ["C", 0.6667, 0.6667, 0.4716], ["C", 0.8333, 0.0, 0.4716], ["C", 0.6667, 0.1667, 0.4716], ["C", 0.8333, 0.5, 0.4716], ["C", 0.0, 0.8333, 0.4716], ["C", 0.0, 0.3333, 0.4716], ["Si", 0.1667, 0.6667, 0.4306], ["Si", 0.3333, 0.0, 0.4306], ["Si", 0.1667, 0.1667, 0.4306], ["Si", 0.3333, 0.5, 0.4306], ["Si", 0.5, 0.8333, 0.4306], ["Si", 0.5, 0.3333, 0.4306], ["Si", 0.6667, 0.6667, 0.4306], ["Si", 0.8333, 0.0, 0.4306], ["Si", 0.6667, 0.1667, 0.4306], ["Si", 0.8333, 0.5, 0.4306], ["Si", 0.0, 0.8333, 0.4306], ["Si", 0.0, 0.3333, 0.4306], ["C", 1.0, 0.5, 0.4171], ["C", 0.1667, 0.8333, 0.4171], ["C", 0.0, 0.0, 0.4171], ["C", 0.1667, 0.3333, 0.4171], ["C", 0.3333, 0.6667, 0.4171], ["C", 0.3333, 0.1667, 0.4171], ["C", 0.5, 0.5, 0.4171], ["C", 0.6667, 0.8333, 0.4171], ["C", 0.5, 1.0, 0.4171], ["C", 0.6667, 0.3333, 0.4171], ["C", 0.8333, 0.6667, 0.4171], ["C", 0.8333, 0.1667, 0.4171], ["Si", 1.0, 0.5, 0.376], ["Si", 0.1667, 0.8333, 0.376], ["Si", 0.0, 0.0, 0.376], ["Si", 0.1667, 0.3333, 0.376], ["Si", 0.3333, 0.6667, 0.376], ["Si", 0.3333, 0.1667, 0.376], ["Si", 0.5, 0.5, 0.376], ["Si", 0.6667, 0.8333, 0.376], ["Si", 0.5, 1.0, 0.376], ["Si", 0.6667, 0.3333, 0.376], ["Si", 0.8333, 0.6667, 0.376], ["Si", 0.8333, 0.1667, 0.376], ["C", 0.1667, 0.6667, 0.3623], ["C", 0.3333, 0.0, 0.3623], ["C", 0.1667, 0.1667, 0.3623], ["C", 0.3333, 0.5, 0.3623], ["C", 0.5, 0.8333, 0.3623], ["C", 0.5, 0.3333, 0.3623], ["C", 0.6667, 0.6667, 0.3623], ["C", 0.8333, 0.0, 0.3623], ["C", 0.6667, 0.1667, 0.3623], ["C", 0.8333, 0.5, 0.3623], ["C", 0.0, 0.8333, 0.3623], ["C", 0.0, 0.3333, 0.3623], ["H", 0.1667, 0.6667, 0.3391], ["H", 0.3333, 0.0, 0.3391], ["H", 0.1667, 0.1667, 0.3391], ["H", 0.3333, 0.5, 0.3391], ["H", 0.5, 0.8333, 0.3391], ["H", 0.5, 0.3333, 0.3391], ["H", 0.6667, 0.6667, 0.3391], ["H", 0.8333, 0.0, 0.3391], ["H", 0.6667, 0.1667, 0.3391], ["H", 0.8333, 0.5, 0.3391], ["H", 0.0, 0.8333, 0.3391], ["H", 0.0, 0.3333, 0.3391], ["Si", 0.0042, 0.4999, 0.9989], ["Si", 0.1663, 0.8327, 1.0], ["Si", 0.0001, 0.0007, 0.0105], ["Si", 0.1659, 0.3297, 0.9999], ["Si", 0.3355, 0.6673, 0.999], ["Si", 0.3322, 0.1623, 0.0002], ["Si", 0.4987, 0.4918, 0.0], ["Si", 0.6649, 0.8327, 0.9977], ["Si", 0.5023, 0.0016, 0.9992], ["Si", 0.6689, 0.3342, 0.9984], ["Si", 0.8316, 0.671, 0.9995], ["Si", 0.8395, 0.1729, 0.0003], ["C", 0.1683, 0.6672, 0.013], ["C", 0.3338, 0.9978, 0.0136], ["C", 0.1683, 0.1662, 0.0151], ["C", 0.3335, 0.4983, 0.0128], ["C", 0.5017, 0.8344, 0.013], ["C", 0.5002, 0.3283, 0.0139], ["C", 0.6639, 0.666, 0.0129], ["C", 0.8318, 0.9997, 0.0133], ["C", 0.6697, 0.168, 0.013], ["C", 0.8359, 0.5031, 0.0121], ["C", 0.0003, 0.8333, 0.0147], ["C", 0.0033, 0.3355, 0.0143], ["Si", 0.1675, 0.6667, 0.054], ["Si", 0.3342, 0.9993, 0.0543], ["Si", 0.1679, 0.1674, 0.056], ["Si", 0.3331, 0.5002, 0.054], ["Si", 0.4999, 0.8329, 0.0539], ["Si", 0.5005, 0.332, 0.0544], ["Si", 0.665, 0.6659, 0.0539], ["Si", 0.8316, 0.9995, 0.0554], ["Si", 0.667, 0.1675, 0.054], ["Si", 0.8332, 0.5, 0.0536], ["Si", 0.0002, 0.8324, 0.0559], ["Si", 0.0006, 0.3347, 0.0546], ["C", 0.1667, 0.5, 0.0682], ["C", 0.3333, 0.8333, 0.0682], ["C", 0.1667, 1.0, 0.0682], ["C", 0.3333, 0.3333, 0.0682], ["C", 0.5, 0.6667, 0.0682], ["C", 0.5, 0.1667, 0.0682], ["C", 0.6667, 0.5, 0.0682], ["C", 0.8333, 0.8333, 0.0682], ["C", 0.6667, 1.0, 0.0682], ["C", 0.8333, 0.3333, 0.0682], ["C", 0.0, 0.6667, 0.0682], ["C", 0.0, 0.1667, 0.0682], ["Si", 0.1667, 0.5, 0.1092], ["Si", 0.3333, 0.8333, 0.1092], ["Si", 0.1667, 1.0, 0.1092], ["Si", 0.3333, 0.3333, 0.1092], ["Si", 0.5, 0.6667, 0.1092], ["Si", 0.5, 0.1667, 0.1092], ["Si", 0.6667, 0.5, 0.1092], ["Si", 0.8333, 0.8333, 0.1092], ["Si", 0.6667, 1.0, 0.1092], ["Si", 0.8333, 0.3333, 0.1092], ["Si", 0.0, 0.6667, 0.1092], ["Si", 0.0, 0.1667, 0.1092], ["C", 0.1667, 0.6667, 0.1229], ["C", 0.3333, 0.0, 0.1229], ["C", 0.1667, 0.1667, 0.1229], ["C", 0.3333, 0.5, 0.1229], ["C", 0.5, 0.8333, 0.1229], ["C", 0.5, 0.3333, 0.1229], ["C", 0.6667, 0.6667, 0.1229], ["C", 0.8333, 0.0, 0.1229], ["C", 0.6667, 0.1667, 0.1229], ["C", 0.8333, 0.5, 0.1229], ["C", 0.0, 0.8333, 0.1229], ["C", 0.0, 0.3333, 0.1229], ["Si", 0.1667, 0.6667, 0.1639], ["Si", 0.3333, 0.0, 0.1639], ["Si", 0.1667, 0.1667, 0.1639], ["Si", 0.3333, 0.5, 0.1639], ["Si", 0.5, 0.8333, 0.1639], ["Si", 0.5, 0.3333, 0.1639], ["Si", 0.6667, 0.6667, 0.1639], ["Si", 0.8333, 0.0, 0.1639], ["Si", 0.6667, 0.1667, 0.1639], ["Si", 0.8333, 0.5, 0.1639], ["Si", 0.0, 0.8333, 0.1639], ["Si", 0.0, 0.3333, 0.1639], ["C", 1.0, 0.5, 0.1774], ["C", 0.1667, 0.8333, 0.1774], ["C", 0.0, 0.0, 0.1774], ["C", 0.1667, 0.3333, 0.1774], ["C", 0.3333, 0.6667, 0.1774], ["C", 0.3333, 0.1667, 0.1774], ["C", 0.5, 0.5, 0.1774], ["C", 0.6667, 0.8333, 0.1774], ["C", 0.5, 1.0, 0.1774], ["C", 0.6667, 0.3333, 0.1774], ["C", 0.8333, 0.6667, 0.1774], ["C", 0.8333, 0.1667, 0.1774], ["Si", 1.0, 0.5, 0.2185], ["Si", 0.1667, 0.8333, 0.2185], ["Si", 0.0, 0.0, 0.2185], ["Si", 0.1667, 0.3333, 0.2185], ["Si", 0.3333, 0.6667, 0.2185], ["Si", 0.3333, 0.1667, 0.2185], ["Si", 0.5, 0.5, 0.2185], ["Si", 0.6667, 0.8333, 0.2185], ["Si", 0.5, 1.0, 0.2185], ["Si", 0.6667, 0.3333, 0.2185], ["Si", 0.8333, 0.6667, 0.2185], ["Si", 0.8333, 0.1667, 0.2185], ["C", 0.1667, 0.6667, 0.2322], ["C", 0.3333, 0.0, 0.2322], ["C", 0.1667, 0.1667, 0.2322], ["C", 0.3333, 0.5, 0.2322], ["C", 0.5, 0.8333, 0.2322], ["C", 0.5, 0.3333, 0.2322], ["C", 0.6667, 0.6667, 0.2322], ["C", 0.8333, 0.0, 0.2322], ["C", 0.6667, 0.1667, 0.2322], ["C", 0.8333, 0.5, 0.2322], ["C", 0.0, 0.8333, 0.2322], ["C", 0.0, 0.3333, 0.2322], ["H", 0.1667, 0.6667, 0.2554], ["H", 0.3333, 0.0, 0.2554], ["H", 0.1667, 0.1667, 0.2554], ["H", 0.3333, 0.5, 0.2554], ["H", 0.5, 0.8333, 0.2554], ["H", 0.5, 0.3333, 0.2554], ["H", 0.6667, 0.6667, 0.2554], ["H", 0.8333, 0.0, 0.2554], ["H", 0.6667, 0.1667, 0.2554], ["H", 0.8333, 0.5, 0.2554], ["H", 0.0, 0.8333, 0.2554], ["H", 0.0, 0.3333, 0.2554], ["O", 0.334, 0.4862, 0.8243], ["O", 0.9598, 0.8017, 0.6827], ["La", 0.873, 0.6037, 0.7943], ["La", 0.1086, 0.0546, 0.6665], ["O", 0.9183, 0.5769, 0.7396], ["O", 0.2903, 0.8135, 0.8499], ["La", 0.4927, 0.6213, 0.9328], ["O", 0.0912, 0.3986, 0.7507], ["O", 0.6696, 0.8834, 0.6281], ["O", 0.6688, 0.8457, 0.9622], ["O", 0.0383, 0.3709, 0.8563], ["O", 0.7156, 0.6764, 0.7678], ["O", 0.6864, 0.3312, 0.6317], ["O", 0.6713, 0.3367, 0.963], ["La", 0.2457, 0.5784, 0.8709], ["La", 0.3149, 0.8434, 0.9311], ["La", 0.4833, 0.2487, 0.9293], ["O", 0.5695, 0.0386, 0.6874], ["O", 0.6352, 0.5197, 0.8266], ["O", 0.3359, 0.3779, 0.6903], ["O", 0.5227, 0.0757, 0.904], ["La", 0.7406, 0.7724, 0.6603], ["La", 0.3043, 0.8839, 0.8009], ["O", 0.872, 0.0451, 0.6803], ["La", 0.4904, 0.3086, 0.663], ["O", 0.8583, 0.179, 0.9654], ["La", 0.0268, 0.9952, 0.8032], ["O", 0.0199, 0.4928, 0.6297], ["O", 0.651, 0.7515, 0.7078], ["La", 0.5066, 0.5188, 0.727], ["La", 0.9257, 0.5724, 0.6652], ["O", 0.5038, 0.0077, 0.9636], ["O", 0.0132, 0.4943, 0.9635], ["La", 0.0482, 0.9869, 0.9397], ["O", 0.4197, 0.6502, 0.7533], ["La", 0.7383, 0.6888, 0.8667], ["O", 0.3622, 0.9074, 0.7503], ["O", 0.9619, 0.9706, 0.6277], ["La", 0.8789, 0.5651, 0.9313], ["O", 0.2313, 0.0168, 0.9126], ["La", 0.1729, 0.6386, 0.7402], ["O", 0.3104, 0.149, 0.9655], ["La", 0.9659, 0.1988, 0.7223], ["La", 0.5325, 0.6679, 0.7984], ["O", 0.853, 0.331, 0.9113], ["O", 0.5343, 0.8833, 0.8067], ["La", 0.739, 0.3465, 0.7269], ["O", 0.1064, 0.6576, 0.8995], ["O", 0.3431, 0.6742, 0.9635], ["La", 0.2958, 0.0867, 0.739], ["O", 0.2664, 0.7013, 0.6903], ["O", 0.2651, 0.1514, 0.7896], ["La", 0.5544, 0.8983, 0.7267], ["La", 0.1258, 0.8755, 0.8718], ["O", 0.8514, 0.3853, 0.8087], ["O", 0.4697, 0.7763, 0.8995], ["O", 0.1335, 0.0954, 0.848], ["O", 0.4974, 0.4713, 0.9652], ["O", 0.4913, 0.124, 0.8244], ["O", 0.1679, 0.8375, 0.6318], ["La", 0.0974, 0.4033, 0.8025], ["O", 0.8275, 0.652, 0.6296], ["O", 0.1476, 0.8321, 0.9648], ["Tm", 0.3466, 0.8957, 0.662], ["O", 0.1419, 0.6372, 0.7919], ["O", 0.8449, 0.703, 0.965], ["O", 0.1408, 0.3037, 0.6306], ["O", 0.9452, 0.7658, 0.8345], ["O", 0.7401, 0.1226, 0.747], ["O", 0.9249, 0.7951, 0.903], ["O", 0.504, 0.018, 0.6291], ["O", 0.3459, 0.6992, 0.6299], ["La", 0.709, 0.1373, 0.7996], ["O", 0.5162, 0.3074, 0.7411], ["La", 0.2575, 0.5051, 0.6598], ["O", 0.2644, 0.4664, 0.9106], ["La", 0.7102, 0.0636, 0.9291], ["O", 0.6527, 0.4807, 0.9007], ["O", 0.494, 0.507, 0.6333], ["O", 0.1558, 0.3002, 0.9656], ["La", 0.4013, 0.2818, 0.8276], ["La", 0.8977, 0.7928, 0.731], ["O", 0.3151, 0.1606, 0.6299], ["Tm", 0.9472, 0.1302, 0.8628], ["O", 0.9311, 0.1451, 0.8075], ["La", 0.7481, 0.1342, 0.6545], ["O", 0.0678, 0.0541, 0.7271], ["O", 0.7573, 0.158, 0.8545], ["O", 0.6909, 0.4882, 0.6912], ["O", 0.3101, 0.0541, 0.6866], ["La", 0.5414, 0.9493, 0.8613], ["O", 0.8888, 0.3404, 0.6893], ["La", 0.8226, 0.3794, 0.8649], ["Tm", 0.0533, 0.3504, 0.9329], ["O", 0.9625, 0.127, 0.9106], ["O", 0.7545, 0.9042, 0.8585], ["O", 0.0671, 0.8499, 0.7709]]}, "definitions": "The barrier for holes is the channel's valence edge less the insulator's, and that for electrons is the insulator's conduction edge less the channel's. By our own rule, the glass's valence edge passes over one filled level for every 20 anions, which in oxides usually puts it 0.2 to 0.7 eV under the highest, and with nitrogen can put it further. Its conduction edge passes over up to as many empty levels that are spread over fewer than ten atoms.", "notes_on_the_results": {"caveats": ["Half or more of this design's stacks partly crystallised, so its mean barriers aren't those of a wholly amorphous insulator."]}, "run_times": ["r²SCAN and HSE06 on the channel's crystal in our DFT code (8 atoms): 8 s on 16 vCPUs (Intel Xeon).", "melt, quench and vibrations of the glass with PET-MAD, 6 runs (95 atoms): 990 to 1,668 s each on 4 vCPUs (AMD EPYC, Intel Xeon).", "r²SCAN relaxation of the glass in our DFT code, 6 runs (95 atoms): 172 to 1,456 s each on 16 vCPUs (AMD EPYC, Intel Xeon).", "levels of the glass in our DFT code, once with HSE06 and twice with dielectric-dependent PBE0, 6 runs (95 atoms): 275 to 495 s each on 16 vCPUs (AMD EPYC, Intel Xeon).", "melt and quench of the insulator on the channel with PET-MAD, 10 runs (265 atoms): 951 to 2,254 s each on 16 vCPUs (AMD EPYC, Intel Xeon).", "r²SCAN relaxation of the stack in our DFT code, 10 runs (361 atoms): 263 to 1,034 s each on 16 vCPUs (AMD EPYC, Intel Xeon)."]}